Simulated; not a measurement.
{"step": "IrO(MeCp)* → Ir(MeCp)* + O*", "abbreviations": {"MeCp": "methylcyclopentadienyl, C6H7"}, "face": "Ir(111)", "about": "Part of a network of reactions for the thermal atomic layer deposition of Ir on itself. The slab was cut from the crystal at rev-vdW-DF2's lattice (a = 3.859 Å), and is 11.1 Å thick, with its lowest 67% of atoms held. In rev-vdW-DF2's tests of this slab with Cl, CO and an adatom, a finer k-mesh than the energies' moved an energy of adsorption by up to 0.02 eV (1.0%), a wider cell (where the site was the same) by 0.05 eV (2.3%), and more held layers by 0.06 eV (2.9%), where the percentages are of those energies' mean size.", "method": "Plane-wave PAW DFT in our DFT code. rev-vdW-DF2 made the structures and vibrations, from starts that learned potentials proposed, and r²SCAN+rVV10, optB88-vdW and RPBE are single points on those structures. optB88-vdW is close kin to rev-vdW-DF2, so their agreement shows little, and RPBE has no dispersion, so it binds large fragments too weakly. A star marks what is adsorbed. Each fragment is alone in its cell on a clean face, where a film that grows is crowded and rough. Energies are electronic, with no zero-point energy unless they say so. The slab is Ir96, with its lowest 64 atoms held, in a cell of 1.03 nm² by 30 Å, with a dipole correction. Its k-mesh is 2×2 shifted for structures and 3×3 shifted for energies, which are extrapolated from a Gaussian smearing of 0.2 eV. Each energy had a search for lower electronic states. rev-vdW-DF2's also tested for a magnet, and the other methods have spin only where it found one. Wavenumbers are with the slab held still, so by the reduced mass the stretch of a bond to one of its atoms is too low, by up to about half where that atom is much the lighter. Reactants and products are each at their lowest found, and apart, from runs that aren't among those timed here. Atoms count as bonded within 1.22 times the sum of their covalent radii plus 0.1 Å, and hollows of different stacking aren't told apart.", "search": "The learned potential PET-MAD began 18 scans and 40 guesses with the bonds half made, and refined the lowest, which it also tried at 24 other places. DFT tried 3 of the lowest paths, and a lower one may exist. Moves between sites and conformers are taken to be faster than the step. One calculator jumped between all these structures, which is the likely cause of any warning on its trajectory's energy.", "known_errors": ["Against 15 barriers of small molecules on Ru, Rh, Ir and NiAl, derived from measurements (three are those of functionals that match molecular beams, one of them RPBE), the mean absolute error was 0.41 eV (46% of the mean size) in rev-vdW-DF2, 0.50 (55%) in r²SCAN+rVV10, 0.35 (39%) in optB88-vdW and 0.16 (18%) in RPBE. On average rev-vdW-DF2 put the 7 from the gas 0.56 eV (77%) too low, the 5 splittings on the surface 0.29 eV (31%) too low and the 3 recombinations 0.28 eV (22%) too high. In rev-vdW-DF2, 29 differences between them of over 0.2 eV (0.87 on average) were 58% off, and 86% had the right sign. So rev-vdW-DF2 missed our pass mark (0.2 eV and 25%, with differences under 50% off and 85% right in sign). RPBE met it. Trends between faces are barely tested. No measured case had a halogen, a precursor or a large ligand, or was on Mo or a silicide.", "In all 26 whole reactions that were checked against tabulated enthalpies (of metal halides, carbonyls and RuO₄), all four methods put the way from the gaseous precursor to the film too far uphill, by a mean 1.6 to 1.9 eV a molecule (47% to 57% of the mean size). Their spread doesn't show this error, and how it's shared among the steps is unknown.", "A random 162 steps were searched again on PET-MAD alone, about three times as hard and from another seed. In rev-vdW-DF2 its top was over 0.1 eV lower (about 14% of a typical barrier) in 24, and that much higher in 11. Only 10 of the lower ones were converged saddles that lead to the products, and those were at most 0.5 eV lower.", "As a test of the program alone, VASP made r²SCAN+rVV10 single points on the same structures for 1099 steps of smaller fragments without spin. Its barriers differed from our DFT code's by a mean 0.004 eV (0.6% of their mean size), and by at most 0.03."], "outcome": "The top is a saddle that was converged on DFT's forces, with a negative curvature along its mode. DFT relaxations from its two sides gave the structures before and after it. Those could stop at 0.05 eV/Å, so either may be a shelf and no true minimum.", "top_above_the_reactants_eV": {"rev-vdW-DF2": 0.53, "r²SCAN+rVV10": 0.54, "optB88-vdW": 0.43, "RPBE": 0.05, "range": "0.49 eV, 126% of their mean size (0.11 eV without RPBE)"}, "reaction_energy_eV": {"rev-vdW-DF2": -0.25, "r²SCAN+rVV10": -0.32, "optB88-vdW": -0.33, "RPBE": -0.77, "range": "0.52 eV, 125% of their mean size (0.08 eV without RPBE)", "signs": "agree"}, "rates": {"about": "By transition-state theory, at kT/h over the highest in free energy of the top and the two sides, with no tunnelling, diffusion or count of equivalent paths. Where two fragments meet, a constant is per site, and is to be multiplied by both coverages. The adsorbate's atoms vibrate harmonically on a rigid slab, with imaginary modes and those under 50 cm⁻¹ raised to that, which understates the entropy of what is loosely bound.", "°C": [200, 300, 400], "forward": {"rev-vdW-DF2_zero_point_change_to_the_top_eV": 0.01, "rev-vdW-DF2_prefactor_over_the_top_at_300_°C_per_s": "8.2e+13", "log10_rate_constant_per_s": {"rev-vdW-DF2": [8.1, 9.2, 9.9], "r²SCAN+rVV10": [8.0, 9.1, 9.9], "optB88-vdW": [9.2, 10.1, 10.7], "RPBE": [13.0, 13.1, 13.1], "range": [5.0, 4.0, 3.2], "range_without_RPBE": [1.2, 1.0, 0.8]}}, "backward": {"rev-vdW-DF2_zero_point_change_to_the_top_eV": -0.02, "rev-vdW-DF2_prefactor_over_the_top_at_300_°C_per_s": "3.5e+12", "log10_rate_constant_per_s": {"rev-vdW-DF2": [4.4, 5.8, 6.8], "r²SCAN+rVV10": [3.6, 5.2, 6.3], "optB88-vdW": [4.6, 6.0, 7.0], "RPBE": [3.8, 5.2, 6.2], "range": [1.0, 0.8, 0.8], "range_without_RPBE": [1.0, 0.8, 0.7]}}}, "in_rev-vdW-DF2": {"apart": {"IrO(MeCp)*": "Ir to 3 Ir; C to 1 Ir (×4)", "Ir(MeCp)*": "Ir to 3 Ir", "O*": "O to 3 Ir"}, "along_the_path": {"before": {"eV_against_the_top_on_the_structures_mesh": -0.19, "parting_Ir1–O15_Å": 2.06, "bonded": "Ir to 3 Ir; O to 2 Ir"}, "top": {"eV_against_the_top_on_the_structures_mesh": 0.0, "parting_Ir1–O15_Å": 2.43, "bonded": "Ir to 3 Ir; O to 2 Ir"}, "after": {"eV_against_the_top_on_the_structures_mesh": -0.77, "parting_Ir1–O15_Å": 4.25, "bonded": "Ir to 3 Ir; O to 3 Ir"}}, "at_the_top": {"bonds_to_the_slab_Å": {"Ir1–Ir(s)": [2.55, 2.62, 2.7], "O15–Ir(s)": [2.04, 2.04]}, "own_bonds_Å": {"Ir1–C6": 2.22, "C2–C6": 1.49, "Ir1–C7": 2.25, "C6–C7": 1.43, "Ir1–C9": 2.22, "C7–C9": 1.44, "Ir1–C11": 2.19, "C9–C11": 1.44, "Ir1–C13": 2.15, "C6–C13": 1.46, "C11–C13": 1.44}, "bader_charge_e": -0.29, "bader_charges_e": {"Ir1": 0.4, "C2": 0.04, "C6": -0.04, "C7": -0.08, "C9": -0.08, "C11": -0.07, "C13": -0.09, "O15": -0.78}, "work_function_eV": {"clean": 5.75, "with_it": 4.24}, "d_band_centre_of_the_bonded_atoms_when_clean_eV": -2.13, "largest_move_of_a_slab_atom_Å": 0.11, "wavenumbers_cm-1": "255i 36 52 56 85 93 129 171 196 293 324 333 344 382 480 543 561 610 803 807 816 863 884 894 958 1006 1011 1025 1043 1207 1219 1311 1347 1364 1372 1422 1425 1449 2927 2987 3018 3126 3135 3147 3155", "structure_Å": "Ir1 0.00 0.00 2.14; C2 -2.96 0.65 3.58; H3 -3.21 1.44 2.86; H4 -3.39 0.93 4.56; H5 -3.44 -0.29 3.25; C6 -1.49 0.49 3.72; C7 -0.79 -0.69 4.13; H8 -1.24 -1.67 4.30; C9 0.61 -0.38 4.24; H10 1.40 -1.09 4.47; C11 0.80 1.00 3.91; H12 1.74 1.54 3.89; C13 -0.49 1.54 3.56; H14 -0.70 2.56 3.25; O15 1.20 -2.01 1.50; Ir(s) 1.21 0.82 0.05; Ir(s) -0.22 -1.61 0.09; Ir(s) -1.53 0.77 0.06; Ir(s) 2.59 -1.59 0.07"}}, "notes_on_the_results": {"doubts": ["IrO(MeCp)* has a ring that lies on the slab, and holds its Ir by only one carbon, so it's well on the way to splitting."]}, "run_times": ["a search for a fragment's poses with the learned potential PET-MAD (111 atoms): 353 s on 16 vCPUs (AMD EPYC).", "a search for a step's saddles with the learned potential PET-MAD (111 atoms): 616 s on 16 vCPUs (AMD EPYC).", "rev-vdW-DF2 search for a saddle and its ends in our DFT code, with the learned potential PET-MAD choosing the steps (111 atoms): 1,370 s on 16 vCPUs (AMD EPYC).", "rev-vdW-DF2 relaxation of a slab in our DFT code (96 atoms): 58 s on 16 vCPUs (AMD EPYC).", "rev-vdW-DF2 single point on a slab in our DFT code, with a search for lower electronic states, 3 runs (96 to 111 atoms): 37 to 692 s each on 16 vCPUs (AMD EPYC).", "r²SCAN+rVV10 single point on a slab in our DFT code, with a search for lower electronic states, 2 runs (96 to 111 atoms): 247 to 276 s each on 16 vCPUs (AMD EPYC).", "optB88-vdW single point on a slab in our DFT code, with a search for lower electronic states, 2 runs (96 to 111 atoms): 70 to 86 s each on 16 vCPUs (AMD EPYC).", "RPBE single point on a slab in our DFT code, with a search for lower electronic states, 2 runs (96 to 111 atoms): 52 to 77 s each on 16 vCPUs (AMD EPYC).", "rev-vdW-DF2 force constants of an adsorbate by finite differences in our DFT code, 3 runs (111 atoms): 701 to 793 s each on 16 vCPUs (AMD EPYC)."]}